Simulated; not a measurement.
{"material": "amorphous SiO₂/largely crystalline HfO₂ with an oxide layer of 75% Lu and 25% Sr", "family": "dipole layers between amorphous silica and largely crystalline hafnia", "design": {"dopant": "Lu", "codopant": "Sr", "share": 25}, "added_cations_1e14_per_cm2": {"Lu": 5.44, "Sr": 1.81}, "method": "Learned potentials made this structure. NEP89 quenched the two films, and PET-MAD relaxed them, and then, with every mass set to 25 u, melted the middle of the stack at 5000 K, held it at 3200 K for 4.5 ps, cooled it to 1400 K in 9 ps and then to 100 K, and relaxed it. r²SCAN at 500 eV (PAW, Γ point, dipole correction) then relaxed it for up to 12 steps, towards 0.12 eV/Å. Atoms tagged 0 stayed where the potentials put them, and those tagged 2 moved as one body. The undoped stacks' and crystalline oxides' values were calculated beforehand in the DFT code, with the same PAW files. A threshold shift is the vacuum step of a blank, which is the same stack with a layer of HfO₂, less this stack's.", "check_against_measurements": "This method missed its check: for six elements, differences between mean shifts were 0.32 V off, where 0.25 was allowed and predicting no change gives 0.44. That supports a large change's direction, and not its size. The other quantities are unchecked. No measured shift was compared for Lu. Measured with Sr alone, in other stacks: the most negative of five caps of unknown dose (Kirsch et al., Applied Physics Letters, 2008), whose shifts were 0.25 to 0.6 V in size (Sivasubramani et al., VLSI Symposium 2007).", "limits": "There is no silicon channel, gate metal or fixed charge, and the layer was put at the interface by hand. The potentials have no explicit long-range electrostatics. PET-MAD's energies favour large dipoles more than r²SCAN's do, so it probably exaggerates differences between layers. The slab's free faces can set its gap. The melt's height is fixed by an assumed volume for each oxide, which the added thickness mostly repeats.", "note": "This is one small glass. Its step scatters from glass to glass by 0.6 to 1.2 V, depending on the layer, so only the mean of many is a prediction. A state's shares are as the DFT code divides it among the atoms, and another division would give other shares.", "zero_of_the_shifts": "The blank only adds HfO₂ to HfO₂, which should shift nothing, yet its vacuum step lies 0.26 ± 0.05 V from that of the stack with no layer, for an unknown cause. So the zero of these shifts is unsure by about that much, and those from the blank were mostly more negative than the measured ones.", "threshold_shift_of_all_cells_V": {"mean": -0.418, "standard_error": 0.079, "cells": 126, "mean_from_the_stack_with_no_layer": -0.154}, "r2SCAN": {"vacuum_step_hafnia_less_silica_eV": -0.797, "slab_gap_eV": 3.911, "highest_filled_state_shares": {"O": 0.89, "Si": 0.0, "Hf": 0.03, "Sr": 0.0, "Lu": 0.08}, "lowest_empty_state_shares": {"O": 0.43, "Si": 0.01, "Hf": 0.53, "Sr": 0.0, "Lu": 0.03}, "threshold_shift_V": -0.154, "largest_force_left_eV_per_angstrom": 0.109, "dopants": {"Lu": {"effective_coordination_number": 4.91, "oxygen_bond_angstrom": 2.182, "share_of_its_oxygens_on_Si": 0.48, "share_of_its_oxygens_on_Hf": 0.52}, "Sr": {"effective_coordination_number": 4.41, "oxygen_bond_angstrom": 2.479, "share_of_its_oxygens_on_Si": 0.67, "share_of_its_oxygens_on_Hf": 0.56}}, "Si_O_Si_bridges": 41, "oxygens_on_one_Si": 14, "O_O_bonds": 0}, "structure_from_the_learned_potentials": {"cell_angstrom": [10.5, 10.5, 29.0], "elements": "O O O O Si O O Si O O O Si O O Si O O Si O O O O O O O O O O Si O Si O Si O O Si O Si O O O O Si O Si O O Si O O Si Si Si O O Si O O O O O Si Si O Si Si O Si Si Si O O O O O O O O O O Hf Hf Hf Hf Hf O Hf O O Hf Hf O O O O O O O O Hf O O O Hf Hf O Hf O O Hf Hf O Hf O O Hf O O O O O O Hf O O Hf Hf Hf O O Hf Hf Hf O Hf O O O O O O O O O Sr O O Lu Sr O O Lu Lu O Lu O Lu O Lu O O O O", "tags": "0100001010110000100011001011011001110111011010101010100011111110001101102121212122212111221212222211221212211112222121111221121121112222111112211111111111111111111", "positions_angstrom": [[1.927, 1.31, 7.623], [7.259, 4.89, 12.609], [3.949, 4.829, 5.852], [0.362, 1.265, 5.502], [1.901, 1.433, 5.99], [4.692, 8.739, 5.368], [7.694, 7.994, 12.378], [2.369, 4.428, 5.982], [9.299, 1.068, 15.543], [0.579, 6.617, 7.426], [2.873, 6.104, 9.853], [5.833, 4.804, 11.865], [9.398, 4.539, 7.203], [5.057, 4.369, 8.053], [8.849, 8.543, 6.048], [2.846, 0.21, 5.476], [0.736, 10.365, 9.606], [0.757, 1.27, 8.74], [10.086, 7.746, 5.326], [2.122, 8.178, 5.847], [0.111, 5.927, 12.283], [9.418, 7.141, 10.065], [7.41, 8.107, 5.415], [7.438, 3.297, 8.428], [4.629, 1.78, 11.51], [5.612, 6.641, 6.662], [4.702, 8.015, 9.615], [1.075, 8.947, 11.743], [5.364, 5.053, 6.622], [10.164, 3.385, 11.994], [3.823, 2.596, 12.693], [6.166, 9.104, 7.486], [8.04, 3.655, 6.951], [0.756, 2.971, 15.475], [0.094, 5.028, 9.531], [8.257, 7.456, 9.004], [9.86, 1.13, 7.935], [7.259, 8.195, 13.964], [0.653, 0.963, 12.027], [2.314, 3.086, 12.094], [2.357, 2.89, 5.428], [6.164, 4.017, 10.476], [7.65, 9.195, 11.282], [6.804, 4.389, 6.141], [9.717, 2.621, 15.813], [1.598, 4.3, 7.438], [3.057, 7.514, 11.882], [5.981, 8.136, 6.178], [4.315, 5.563, 17.937], [1.528, 5.65, 5.227], [2.663, 8.988, 12.478], [9.491, 1.085, 6.348], [6.445, 4.479, 8.981], [8.904, 10.156, 5.896], [3.611, 9.394, 7.674], [0.962, 7.053, 5.909], [4.816, 3.962, 12.836], [7.377, 8.593, 9.791], [6.428, 10.21, 11.626], [0.925, 2.411, 9.853], [7.345, 5.954, 8.964], [4.978, 0.263, 11.102], [3.992, 6.935, 10.606], [8.875, 8.168, 7.622], [4.966, 9.235, 8.565], [0.256, 5.11, 7.941], [5.206, 6.197, 11.375], [0.908, 2.513, 11.483], [3.306, 9.262, 6.074], [0.204, 10.192, 11.115], [5.057, 0.074, 9.484], [8.444, 2.309, 6.128], [2.546, 6.586, 23.711], [4.417, 0.253, 18.115], [2.542, 1.337, 23.714], [1.12, 3.106, 18.767], [6.044, 9.026, 23.769], [9.495, 0.118, 20.111], [4.291, 1.376, 21.759], [7.917, 7.059, 15.001], [9.545, 5.215, 22.239], [4.294, 2.629, 23.343], [0.795, 7.878, 23.341], [9.48, 9.542, 18.186], [7.793, 7.879, 23.341], [7.971, 9.594, 14.376], [9.83, 4.187, 18.684], [0.649, 5.74, 18.073], [7.793, 1.379, 21.758], [0.794, 2.628, 23.342], [0.942, 6.915, 19.727], [2.545, 9.026, 23.773], [2.556, 0.733, 20.111], [0.796, 4.1, 21.953], [0.79, 1.377, 21.757], [2.545, 3.778, 23.771], [9.543, 6.583, 23.711], [7.792, 6.628, 21.756], [8.336, 5.485, 17.897], [5.781, 4.001, 17.828], [6.042, 6.585, 23.711], [9.544, 3.774, 23.764], [2.537, 5.402, 20.054], [2.547, 10.465, 22.244], [9.272, 6.712, 16.432], [6.044, 1.336, 23.714], [6.044, 5.215, 22.24], [6.468, 2.526, 16.559], [0.543, 0.204, 18.014], [4.391, 1.503, 19.565], [5.97, 9.468, 18.328], [7.794, 9.352, 21.953], [6.044, 10.465, 22.243], [9.545, 9.023, 23.764], [6.045, 3.777, 23.768], [7.809, 1.498, 19.686], [4.292, 6.626, 21.754], [6.08, 8.029, 19.892], [6.296, 2.728, 19.397], [5.985, 9.789, 16.261], [9.401, 2.685, 19.959], [4.294, 4.099, 21.954], [4.294, 7.877, 23.341], [6.154, 5.447, 19.812], [9.186, 2.916, 17.309], [7.795, 2.629, 23.342], [7.727, 6.746, 19.544], [7.248, 0.693, 15.607], [4.294, 9.35, 21.954], [4.666, 8.031, 17.765], [0.708, 1.36, 19.612], [4.337, 6.916, 19.486], [9.546, 10.464, 22.241], [0.798, 9.351, 21.955], [2.545, 5.214, 22.241], [7.794, 4.101, 21.952], [6.073, 0.245, 20.113], [10.026, 8.535, 16.544], [2.558, 7.946, 19.56], [9.486, 5.51, 20.202], [7.795, 0.221, 18.037], [9.545, 1.332, 23.714], [0.793, 6.626, 21.757], [4.02, 3.001, 18.225], [3.742, 0.208, 15.648], [6.573, 1.624, 14.101], [2.409, 9.292, 14.002], [6.726, 3.656, 14.589], [10.451, 9.737, 14.478], [7.537, 7.941, 17.761], [3.707, 9.952, 11.718], [2.5, 4.513, 18.091], [5.849, 7.169, 16.183], [0.117, 5.976, 15.322], [9.067, 5.109, 11.192], [5.695, 7.955, 14.229], [1.036, 6.791, 10.65], [8.894, 3.635, 14.77], [0.277, 4.462, 13.966], [9.12, 9.946, 11.31], [3.613, 1.924, 14.085], [9.692, 7.952, 19.394], [6.012, 5.063, 16.053]]}, "structure_after_r2SCAN": {"cell_angstrom": [10.5, 10.5, 29.0], "elements": "O O O O Si O O Si O O O Si O O Si O O Si O O O O O O O O O O Si O Si O Si O O Si O Si O O O O Si O Si O O Si O O Si Si Si O O Si O O O O O Si Si O Si Si O Si Si Si O O O O O O O O O O Hf Hf Hf Hf Hf O Hf O O Hf Hf O O O O O O O O Hf O O O Hf Hf O Hf O O Hf Hf O Hf O O Hf O O O O O O Hf O O Hf Hf Hf O O Hf Hf Hf O Hf O O O O O O O O O Sr O O Lu Sr O O Lu Lu O Lu O Lu O Lu O O O O", "tags": "0100001010110000100011001011011001110111011010101010100011111110001101102121212122212111221212222211221212211112222121111221121121112222111112211111111111111111111", "positions_angstrom": [[1.927, 1.31, 7.623], [7.294, 4.992, 12.531], [3.949, 4.829, 5.852], [0.362, 1.265, 5.502], [1.901, 1.433, 5.99], [4.692, 8.739, 5.368], [7.822, 8.125, 12.374], [2.369, 4.428, 5.982], [9.64, 1.364, 15.449], [0.579, 6.617, 7.426], [2.892, 6.123, 9.767], [5.844, 4.82, 11.843], [9.398, 4.539, 7.203], [5.057, 4.369, 8.053], [8.849, 8.543, 6.048], [2.846, 0.21, 5.476], [0.808, 10.366, 9.588], [0.757, 1.27, 8.74], [10.086, 7.746, 5.326], [2.122, 8.178, 5.847], [0.188, 6.069, 12.183], [9.415, 7.154, 10.026], [7.41, 8.107, 5.415], [7.438, 3.297, 8.428], [4.676, 1.82, 11.44], [5.612, 6.641, 6.662], [4.729, 8.015, 9.597], [1.109, 9.013, 11.746], [5.364, 5.053, 6.622], [10.285, 3.488, 11.997], [3.918, 2.582, 12.684], [6.166, 9.104, 7.486], [8.04, 3.655, 6.951], [1.11, 3.275, 15.39], [0.113, 5.043, 9.524], [8.234, 7.463, 8.994], [9.86, 1.13, 7.935], [7.515, 8.45, 13.964], [0.688, 1.011, 12.008], [2.391, 3.093, 12.112], [2.357, 2.89, 5.428], [6.157, 4.02, 10.466], [7.697, 9.271, 11.237], [6.804, 4.389, 6.141], [10.083, 2.901, 15.739], [1.598, 4.3, 7.438], [3.062, 7.541, 11.796], [5.981, 8.136, 6.178], [4.76, 5.983, 17.789], [1.528, 5.65, 5.227], [2.723, 9.015, 12.413], [9.491, 1.085, 6.348], [6.447, 4.482, 8.978], [8.904, 10.156, 5.896], [3.611, 9.394, 7.674], [0.962, 7.053, 5.909], [4.842, 3.987, 12.825], [7.374, 8.605, 9.784], [6.467, 10.271, 11.59], [0.944, 2.419, 9.849], [7.327, 5.966, 8.945], [5.021, 0.302, 11.047], [4.004, 6.927, 10.555], [8.875, 8.168, 7.622], [4.966, 9.235, 8.565], [0.256, 5.11, 7.941], [5.195, 6.204, 11.363], [0.977, 2.559, 11.48], [3.306, 9.262, 6.074], [0.241, 10.239, 11.089], [5.095, 0.096, 9.435], [8.444, 2.309, 6.128], [2.965, 6.948, 23.582], [4.853, 0.643, 17.986], [2.961, 1.699, 23.585], [1.557, 3.467, 18.643], [6.462, 9.389, 23.641], [9.925, 0.467, 19.979], [4.71, 1.739, 21.631], [8.232, 7.337, 14.973], [9.963, 5.577, 22.111], [4.713, 2.992, 23.215], [1.214, 8.241, 23.213], [9.907, 9.898, 18.07], [8.212, 8.242, 23.213], [8.263, 9.857, 14.259], [10.249, 4.51, 18.575], [1.029, 6.093, 17.91], [8.212, 1.741, 21.63], [1.213, 2.991, 23.214], [1.323, 7.257, 19.598], [2.963, 9.389, 23.645], [2.981, 1.092, 19.98], [1.214, 4.463, 21.825], [1.209, 1.74, 21.629], [2.963, 4.14, 23.643], [9.962, 6.946, 23.583], [8.21, 6.991, 21.628], [8.702, 5.762, 17.795], [6.222, 4.35, 17.766], [6.461, 6.948, 23.583], [9.963, 4.137, 23.636], [2.954, 5.776, 19.904], [2.965, 10.827, 22.116], [9.667, 7.005, 16.341], [6.462, 1.699, 23.585], [6.463, 5.578, 22.112], [6.929, 2.826, 16.515], [0.966, 0.551, 17.885], [4.82, 1.862, 19.445], [6.375, 9.815, 18.248], [8.212, 9.714, 21.825], [6.463, 10.828, 22.115], [9.963, 9.386, 23.636], [6.463, 4.139, 23.64], [8.244, 1.842, 19.558], [4.711, 6.989, 21.626], [6.454, 8.364, 19.801], [6.738, 3.071, 19.31], [6.388, 10.073, 16.196], [9.836, 3.035, 19.867], [4.712, 4.462, 21.826], [4.712, 8.24, 23.213], [6.554, 5.775, 19.696], [9.599, 3.196, 17.247], [8.213, 2.992, 23.214], [8.117, 7.075, 19.433], [7.58, 0.992, 15.516], [4.713, 9.712, 21.826], [4.974, 8.453, 17.695], [1.143, 1.713, 19.482], [4.693, 7.298, 19.394], [9.964, 10.827, 22.113], [1.217, 9.714, 21.826], [2.963, 5.577, 22.113], [8.212, 4.464, 21.824], [6.5, 0.598, 19.994], [10.39, 8.836, 16.443], [2.917, 8.321, 19.469], [9.921, 5.863, 20.07], [8.209, 0.529, 17.928], [9.963, 1.695, 23.586], [1.212, 6.988, 21.628], [4.452, 3.41, 18.175], [4.072, 0.055, 15.588], [6.869, 1.908, 14.02], [2.56, 9.281, 13.95], [7.095, 3.914, 14.543], [10.728, 10.022, 14.377], [7.879, 8.217, 17.679], [3.736, 9.978, 11.618], [2.926, 4.888, 17.943], [6.184, 7.404, 16.235], [0.454, 6.285, 15.153], [9.131, 5.162, 11.19], [5.951, 8.238, 14.3], [1.06, 6.892, 10.521], [9.247, 3.923, 14.709], [0.612, 4.718, 13.852], [9.154, 10.04, 11.172], [3.758, 1.799, 14.022], [10.083, 8.297, 19.264], [6.355, 5.318, 15.95]]}, "run_times": ["melt and quench of 2 cells with the learned potential PET-MAD, 64 runs (163 atoms): 2,035 to 5,457 s each on 4 vCPUs (AMD EPYC, Intel Xeon).", "r²SCAN relaxation, 127 runs (163 atoms): 138 to 1,285 s each on 16 vCPUs (AMD EPYC, Intel Xeon).", "HSE06 single point, 4 runs (163 atoms): 678 to 1,212 s each on 16 vCPUs (Intel Xeon)."]}